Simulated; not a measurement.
{"formula": "Sr21In8Pb7", "space_group": "Fm-3m", "property": "surface energy and work function", "of": {"face": "(1 0 0)", "termination": "Pb, with 4 In at 0.40 Å beneath it as cut"}, "method": {"name": "r²SCAN on a slab", "program": "dft", "known_error": "In our r²SCAN tests on four faces of Fe and Ni, work functions were 0.25 to 1.0 eV too low, and Fe's mean surface energy matched measurement; other magnets' are untested."}, "notes": ["The slab was started in the crystal's magnetic order, and no other was tried at the face.", "The surface stress is rough: in our test on one face of a metal, it went from 0.8 to 1.9 N/m with the mesh and the thickness.", "The cut breaks 10.4 Sr–Sr (4.41 Å), 5.2 In–In (3.01 Å), 5.2 Sr–In (3.55 Å) and 5.2 Sr–Pb (3.59 Å) bonds per nm², for the two new faces together.", "The slab is bare and stoichiometric. A learned potential (PET-OMat) chose its cut and starting positions, from which r²SCAN relaxed it. A reconstruction may have been missed, and no other thickness was tried.", "The values leave out spin–orbit coupling."], "caution": "The crystal's structure or ground state is in some doubt; see the notes after the results.", "values": {"surface_energy_J_per_m2": 0.66, "work_function_eV": 3.69, "tensile_surface_stress_averaged_over_directions_N_per_m": -0.2, "outer_atoms_move_out_from_slab_middle_A": {"Pb": -0.3}}, "structure": {"cell": {"a": 17.562}, "sites": [["Sr", "4a", 0, 0, 0], ["Sr", "32f", 0.1282, 0.1282, 0.1282], ["Sr", "48i", 0.5, 0.1581, 0.1581], ["In", "32f", 0.3105, 0.3105, 0.3105], ["Pb", "4b", 0.5, 0.5, 0.5], ["Pb", "24e", 0.2124, 0, 0]], "relaxed_in": "r²SCAN", "starting_structure": "a calculated one from the Materials Project", "slab": {"atoms": 72, "thickness_A": 17.6, "surface_cell": {"a": 12.42, "b": 12.42, "gamma": 90.0}}}, "ground_state": {"method": "r²SCAN", "program": "dft", "energy_above_hull_meV_per_atom": 6, "magnetic_order": "ferromagnetic"}, "notes_on_the_results": {"notes": ["Another cut of this face gives 0.59 J/m², as the mean of its two sides.", "Another cut of this face gives 0.66 J/m², as the mean of its two sides.", "The remaining notes are on the crystal's structure and ground state.", "DFT often gives a metal weak moments that the real one lacks, so this one's may not be real.", "The ground state's Fermi level lies less than 0.1 eV below a gap of about 0.7 eV, with 2 holes between them for every 36 atoms.", "The moments vanish in a run with spin–orbit coupling, so the magnetic order that is given may exist only without it."]}, "run_times": {"this_property": ["The learned potential PET-OMat, first guess at the structure, which DFT may not use (36 atoms): 10 s on 4 vCPUs (AMD EPYC).", "The learned potential PET-OMat, screening and relaxations of candidate slabs, 4 runs: from 52 s (at most 96 atoms, 1 face) to 2.0 min (at most 122 atoms, 3 faces) on 16 vCPUs, summing to 5.9 min.", "r²SCAN relaxation in a fixed cell, 6 runs (72 atoms, 9 k-points, spin-polarised, cell with vacuum): from 3.2 min (5 steps) to 23 min (7 steps) on 16 vCPUs, summing to 59 min.", "r²SCAN single point, 12 runs (spin-polarised): from 2.7 min (72 atoms, 25 k-points, cell with vacuum) to 15 min (36 atoms, 200 k-points) on 16 vCPUs, summing to 90 min.", "Together these used 41 vCPU-hours.", "These runs were for 6 cuts of its faces together."]}}